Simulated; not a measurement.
{"formula": "Cs3Zr7BCl20", "space_group": "R-3c", "property": "surface energy and band edges", "of": {"face": "(1 0 -1 1)", "terminations": ["Cl, with 2 Cl (out of ZrCl3) at 1.18 Å, ZrCl2 (out of ZrCl4) at 1.96 Å, ZrCl2 (out of ZrCl3) at 2.71 Å and Cl at 2.95 Å beneath it as cut", "Cl (out of ZrCl3), with 2 Cl (out of ZrCl4) at 0.81 Å, ZrCl (out of ZrCl3) at 1.57 Å, Cl at 1.81 Å, Zr at 2.25 Å, Cl at 2.42 Å, 2 Cl at 2.63 Å and Zr at 2.96 Å beneath it as cut"]}, "method": {"name": "r²SCAN+rVV10 on a slab, with HSE06 for the band edges that are marked so", "program": "dft", "known_error": "In our tests on ten faces, ionisation energies were on average 0.4 eV off in HSE06 and 0.8 in r²SCAN, and up to 1.1 and 1.7 too low (MgO), and seven faces' affinities 0.3 and 0.4 eV off on average, and up to 0.9 and 1.2; the surface energy is untested."}, "notes": ["The band edges are the crystal's own, and leave out the face's states in the gap, which either side may hold.", "The cut isn't flat, but goes round some atoms.", "The cut breaks 11.1 Cs–Cl (3.51 to 3.78 Å) and 2.0 Zr–Cl (2.74 Å) bonds per nm², for the two new faces together.", "The slab's two sides differ, so its energy and stress are their means, and any pair of numbers is in the order of the terminations.", "The slab is bare and stoichiometric. A learned potential (PET-OMat) chose its cut and starting positions, from which r²SCAN+rVV10 relaxed it, with its middle held. A reconstruction may have been missed.", "The remaining notes are on the crystal's structure and ground state.", "The gap of a halide in r²SCAN+rVV10 is typically 25 to 35% too narrow, by our tests."], "structure": {"cell": {"a": 12.672, "c": 34.634}, "sites": [["Cs", "18d", 0.5, 0, 0], ["Zr", "6a", 0, 0, 0.25], ["Zr", "36f", 0.0061, 0.1512, 0.0386], ["B", "6b", 0, 0, 0], ["Cl", "12c", 0, 0, 0.179], ["Cl", "18e", 0.1871, 0, 0.25], ["Cl", "18e", 0.6535, 0, 0.25], ["Cl", "36f", 0.006, 0.1655, 0.9152], ["Cl", "36f", 0.0056, 0.4941, 0.1664]], "relaxed_in": "r²SCAN+rVV10", "starting_structure": "a measured one from the Crystallography Open Database", "slab": {"atoms": 124, "thickness_A": 20.9, "surface_cell": {"a": 12.67, "b": 13.67, "gamma": 117.6}}}, "values": {"mean_surface_energy_J_per_m2": 0.31, "ionisation_energy_eV": [5.35, 5.09], "electron_affinity_eV": [3.93, 3.68], "ionisation_energy_hse06_eV": [5.53, 5.28], "electron_affinity_hse06_eV": [3.62, 3.36], "filled_surface_states_above_valence_top_eV": 0.2, "mean_tensile_surface_stress_averaged_over_directions_N_per_m": 0.1, "outer_atoms_move_out_from_slab_middle_A": [{"Cl": 0.03}, {"Cl": -0.03}]}, "ground_state": {"method": "r²SCAN+rVV10", "program": "dft", "energy_above_hull_meV_per_atom": 1, "magnetic_order": "none"}, "run_times": {"this_property": ["The learned potential PET-OMat, first guess at the structure, which DFT may not use (62 atoms): 12 s on 4 vCPUs (AMD EPYC).", "The learned potential PET-OMat, screening and relaxations of candidate slabs, 4 runs: from 79 s (at most 128 atoms, 1 face) to 5.4 min (at most 200 atoms, 5 faces) on 16 vCPUs (Intel Xeon), summing to 14 min.", "r²SCAN+rVV10 single point, 15 runs: from 20 s (62 atoms, 1 k-point, cell with vacuum) to 3.6 min (124 atoms, 4 k-points, cell with vacuum) on 16 vCPUs (Intel Xeon), summing to 25 min.", "r²SCAN+rVV10 relaxation in a fixed cell, 6 runs (4 k-points, cell with vacuum): from 90 s (62 atoms, 6 steps) to 5.2 min (186 atoms, 4 steps) on 16 vCPUs (Intel Xeon), summing to 20 min.", "r²SCAN+rVV10 single point with band energies, 5 runs: from 20 s (62 atoms, 16 k-points, bands at 1 k-point) to 16 min (186 atoms, 4 k-points, bands at 12 k-points, cell with vacuum) on 16 vCPUs (Intel Xeon), summing to 28 min.", "HSE06 single point (62 atoms, 4 k-points): 38 s on 32 vCPUs (Intel Xeon).", "HSE06 single point, 3 runs (1 k-point, cell with vacuum): from 69 s (62 atoms) to 3.4 min (124 atoms) on 16 vCPUs (Intel Xeon), summing to 6.0 min.", "Together these used 25 vCPU-hours.", "These runs were for 3 cuts of its faces together."]}}